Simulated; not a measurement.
{"formula": "W3MoSe2S6", "space_group": "P3m1", "property": "band gap under pressure", "method": {"name": "r²SCAN+rVV10, from cells of slightly less and more volume with the shape and atoms relaxed, at 0 K", "program": "dft", "known_error": "In our tests of r²SCAN on nine mostly stiff crystals without moments, the gap's dE/d ln V was on average 1.0 eV from the measured one and its dE/dP 7 meV per GPa, though a soft crystal's error per GPa can be many times that."}, "notes": ["Its molecules, chains or layers are only weakly bound to one another, so the modulus, and any slope per GPa, is rough.", "The slopes leave out spin–orbit coupling, which can change them.", "The remaining notes are on the crystal's structure and ground state.", "With spin–orbit coupling a gap in r²SCAN+rVV10 is usually too narrow, so it needn't be nearer the real one than the gap without."], "caution": "Some of these results are doubtful; see the notes after them.", "values": {"gap_slope_with_pressure_meV_per_GPa": null, "gap_slope_with_log_volume_eV": null, "least_direct_gap_slope_with_log_volume_eV": -2.08, "hydrostatic_bulk_modulus_GPa": 40.7}, "structure": {"cell": {"a": 3.202, "c": 25.288}, "sites": [["W", "1a", 0, 0, 0], ["W", "1a", 0, 0, 0.4993], ["W", "1b", "1/3", "2/3", 0.7454], ["Mo", "1b", "1/3", "2/3", 0.2539], ["Se", "1b", "1/3", "2/3", 0.0673], ["Se", "1b", "1/3", "2/3", 0.9327], ["S", "1a", 0, 0, 0.1927], ["S", "1a", 0, 0, 0.315], ["S", "1a", 0, 0, 0.684], ["S", "1a", 0, 0, 0.8068], ["S", "1b", "1/3", "2/3", 0.438], ["S", "1b", "1/3", "2/3", 0.5607]], "relaxed_in": "r²SCAN+rVV10", "starting_structure": "a calculated one from the Alexandria database"}, "ground_state": {"method": "r²SCAN+rVV10", "program": "dft", "energy_above_hull_meV_per_atom": 26, "band_gap_eV": 0.75, "band_gap_with_spin_orbit_eV": 0.58, "magnetic_order": "none"}, "notes_on_the_results": {"notes": ["With 2% less and more volume (steps of 0.02 in ln V), and the shape and atoms relaxed, the pressure changes by +0.93 and −0.70 GPa, which is a bulk modulus of 40.7 GPa. Each 1% of volume changes a by 0.11% and c by 0.78%.", "The r²SCAN+rVV10 gap changes by −21 meV when squeezed and by +12 meV when stretched. Those make no single slope, as the top of the valence bands moves to another k-point when stretched. The squeezed side alone gives a dE/d ln V of 1.04 eV and the stretched side 0.62, and neither counts as a result.", "The least direct gap changes by +42 meV when squeezed and by −41 meV when stretched, so its dE/d ln V is −2.08 eV and its dE/dP is 51.1 meV per GPa.", "The remaining notes are on the crystal's structure and ground state.", "At its size, the gap in r²SCAN+rVV10 is typically 20 to 40% too narrow, by our tests, and can be under half the real one."]}, "run_times": {"this_property": ["r²SCAN+rVV10 relaxation in a fixed cell, 7 runs (12 atoms, 225 k-points): from 6 s (2 steps) to 22 s (4 steps) on 16 vCPUs (AMD EPYC), summing to 92 s.", "r²SCAN+rVV10 single point with band energies, 3 runs (12 atoms, 144 k-points, bands at 27 k-points): 21 to 26 s each on 4 vCPUs (AMD EPYC), summing to 68 s.", "Together these used 29 vCPU-minutes."]}}